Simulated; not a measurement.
{"formula": "Ag3Al5", "space_group": "Cm", "property": "plasma frequency and Fermi velocity", "method": {"name": "r²SCAN", "program": "The DFT code and BoltzTraP2 26.3.1", "known_error": "In our tests on 28 metals, its plasma frequencies missed the measured ones by 13% in the median and were mostly too high, most of all in the magnets Fe and FeSn, at 1.7 and 2.6 times the measured."}, "notes": ["BoltzTraP2 interpolated the bands from 3493 irreducible k-points. The sums over the Fermi surface are at 300 K, without spin–orbit coupling. The plasma frequency is Drude's, unscreened. All electrons are taken to have one mean free path λ, which isn't calculated. Correlations that make electrons heavier are left out."], "structure": {"cell": {"a": 17.988, "b": 2.91, "c": 5.014, "beta": 95.4}, "sites": [["Ag", "2a", 0, 0, 0], ["Ag", "2a", 0.1317, 0, 0.3798], ["Ag", "2a", 0.4973, 0, 0.5025], ["Al", "2a", 0.2519, 0, 0.7537], ["Al", "2a", 0.3767, 0, 0.1267], ["Al", "2a", 0.6244, 0, 0.8729], ["Al", "2a", 0.752, 0, 0.2471], ["Al", "2a", 0.8756, 0, 0.626]], "relaxed_in": "r²SCAN", "starting_structure": "a calculated one from the Alexandria database"}, "values": {"plasma_frequency_eV": 6.4, "rms_fermi_velocity_1e5_m_per_s": 10.9, "resistivity_times_mean_free_path_1e-16_ohm_m2": 14.0, "lowest_plasma_frequency_eV": 6.28, "highest_plasma_frequency_eV": 6.58, "resistivity_times_mean_free_path_along_best_axis_1e-16_ohm_m2": 12.5, "resistivity_times_mean_free_path_along_worst_axis_1e-16_ohm_m2": 15.2}, "ground_state": {"method": "r²SCAN", "program": "dft", "energy_above_hull_meV_per_atom": 11, "magnetic_order": "none"}, "notes_on_the_results": {"notes": ["The plasma frequency is 6.58 eV at 17° from the normal to the bc plane, 6.32 at 17° from c and 6.28 along b, with a root mean square of 6.40. On their own k-mesh, these sums have 0.22 states per eV and atom at the Fermi level.", "The resistivity times λ is 12.5 × 10⁻¹⁶ Ω m² at 2° from the normal to the bc plane, 14.7 along b and 15.2 at 2° from c, with a harmonic mean of 14.0."]}, "run_times": {"this_property": ["r²SCAN single point with band energies, 8 runs (8 atoms, 360 k-points): from 10 s (bands at 153 k-points) to 26 s (bands at 1,747 k-points) on 16 vCPUs (AMD EPYC), summing to 2.2 min.", "BoltzTraP2, band interpolation and Boltzmann transport, 3 runs (8 atoms, 4 bands): from 12 s (153 irreducible k-points) to 15 s (1,170 irreducible k-points) on 4 vCPUs (AMD EPYC), summing to 40 s.", "BoltzTraP2, band interpolation and Boltzmann transport (8 atoms, 4 bands, 3,493 irreducible k-points): 32 s on 32 vCPUs (Intel Xeon).", "Together these used 55 vCPU-minutes."]}}